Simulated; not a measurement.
{"step": "SiClCH3* → SiCH3* + Cl*", "face": "NiSi(111)", "about": "Part of a network of reactions for the thermal atomic layer deposition of NiSi on itself. The slab was cut from the crystal at rev-vdW-DF2's lattice (a = 5.156, b = 3.364, c = 5.600 Å), and is 8.2 Å thick, with its lowest 57% of atoms held and Ni and Si outermost. In rev-vdW-DF2 it had the lowest surface energy, by only 1 to 3%, of 39 endings of 9 low-index faces that aren't polar, each in its smallest cell, at chemical potentials midway between those of the film's equilibria with its two neighbouring solids. In rev-vdW-DF2's tests of this slab with Cl, CO and an adatom, a finer k-mesh than the energies' moved an energy of adsorption by up to 0.01 eV (0.8%), a wider cell (where the site was the same) by 0.009 eV (0.7%), and more held layers by 0.03 eV (2.3%), where the percentages are of those energies' mean size.", "method": "Plane-wave PAW DFT in our DFT code. rev-vdW-DF2 made the structures and vibrations, from starts that learned potentials proposed, and r²SCAN+rVV10, optB88-vdW and RPBE are single points on those structures. optB88-vdW is close kin to rev-vdW-DF2, so their agreement shows little, and RPBE has no dispersion, so it binds large fragments too weakly. A star marks what is adsorbed. Each fragment is alone in its cell on a clean face, where a film that grows is crowded and rough. Energies are electronic, with no zero-point energy unless they say so. The slab is Ni42Si48, with its lowest 51 atoms held, in a cell of 1.16 nm² by 25 Å, with a dipole correction. Its k-mesh is 2×2 shifted for structures and 3×3 shifted for energies, which are extrapolated from a Gaussian smearing of 0.2 eV. Each energy had a search for lower electronic states. rev-vdW-DF2's also tested for a magnet, and the other methods have spin only where it found one. Wavenumbers are with the slab held still, so by the reduced mass the stretch of a bond to one of its atoms is too low, by up to about half where that atom is much the lighter. Reactants and products are each at their lowest found, and apart, from runs that aren't among those timed here. Atoms count as bonded within 1.22 times the sum of their covalent radii plus 0.1 Å, and hollows of different stacking aren't told apart.", "search": "The learned potential PET-MAD began 18 scans and 40 guesses with the bonds half made, and refined the lowest, which it also tried at 24 other places. Another learned potential climbed from 32 copies of the lowest tops. DFT tried 3 of the lowest paths, and a lower one may exist. Moves between sites and conformers are taken to be faster than the step. One calculator jumped between all these structures, which is the likely cause of any warning on its trajectory's energy.", "known_errors": ["Against 15 barriers of small molecules on Ru, Rh, Ir and NiAl, derived from measurements (three are those of functionals that match molecular beams, one of them RPBE), the mean absolute error was 0.41 eV (46% of the mean size) in rev-vdW-DF2, 0.50 (55%) in r²SCAN+rVV10, 0.35 (39%) in optB88-vdW and 0.16 (18%) in RPBE. On average rev-vdW-DF2 put the 7 from the gas 0.56 eV (77%) too low, the 5 splittings on the surface 0.29 eV (31%) too low and the 3 recombinations 0.28 eV (22%) too high. In rev-vdW-DF2, 29 differences between them of over 0.2 eV (0.87 on average) were 58% off, and 86% had the right sign. So rev-vdW-DF2 missed our pass mark (0.2 eV and 25%, with differences under 50% off and 85% right in sign). RPBE met it. Trends between faces are barely tested. No measured case had a halogen, a precursor or a large ligand, or was on Mo or a silicide.", "A random 162 steps were searched again on PET-MAD alone, about three times as hard and from another seed. In rev-vdW-DF2 its top was over 0.1 eV lower (about 14% of a typical barrier) in 24, and that much higher in 11. Only 10 of the lower ones were converged saddles that lead to the products, and those were at most 0.5 eV lower.", "As a test of the program alone, VASP made r²SCAN+rVV10 single points on the same structures for 1099 steps of smaller fragments without spin. Its barriers differed from our DFT code's by a mean 0.004 eV (0.6% of their mean size), and by at most 0.03."], "outcome": "The top is a saddle that was converged on DFT's forces, with a negative curvature along its mode. DFT relaxations from its two sides gave the structures before and after it. Those could stop at 0.05 eV/Å, so either may be a shelf and no true minimum.", "top_above_the_reactants_eV": {"rev-vdW-DF2": 0.29, "r²SCAN+rVV10": 0.21, "optB88-vdW": 0.36, "RPBE": 0.45, "range": "0.24 eV, 73% of their mean size (0.15 eV without RPBE)"}, "reaction_energy_eV": {"rev-vdW-DF2": -0.85, "r²SCAN+rVV10": -1.07, "optB88-vdW": -0.74, "RPBE": -0.78, "range": "0.33 eV, 38% of their mean size (0.33 eV without RPBE)", "signs": "agree"}, "rates": {"about": "By transition-state theory, at kT/h over the highest in free energy of the top and the two sides, with no tunnelling, diffusion or count of equivalent paths. Where two fragments meet, a constant is per site, and is to be multiplied by both coverages. The adsorbate's atoms vibrate harmonically on a rigid slab, with imaginary modes and those under 50 cm⁻¹ raised to that, which understates the entropy of what is loosely bound.", "°C": [200, 300, 400], "forward": {"rev-vdW-DF2_zero_point_change_to_the_top_eV": -0.02, "rev-vdW-DF2_prefactor_over_the_top_at_300_°C_per_s": "3.4e+12", "log10_rate_constant_per_s": {"rev-vdW-DF2": [9.6, 10.1, 10.5], "r²SCAN+rVV10": [10.4, 10.8, 11.1], "optB88-vdW": [8.9, 9.6, 10.0], "RPBE": [7.9, 8.8, 9.3], "range": [2.5, 2.0, 1.8], "range_without_RPBE": [1.5, 1.2, 1.1]}}, "backward": {"rev-vdW-DF2_zero_point_change_to_the_top_eV": -0.01, "rev-vdW-DF2_prefactor_over_the_top_at_300_°C_per_s": "3.2e+12", "log10_rate_constant_per_s": {"rev-vdW-DF2": [0.4, 2.5, 4.0], "r²SCAN+rVV10": [-1.1, 1.3, 3.0], "optB88-vdW": [0.9, 2.9, 4.3], "RPBE": [-0.6, 1.7, 3.3], "range": [2.0, 1.6, 1.3], "range_without_RPBE": [2.0, 1.6, 1.3]}}}, "in_rev-vdW-DF2": {"apart": {"SiClCH3*": "Si to 2 Si", "SiCH3*": "Si to 2 Ni and 3 Si", "Cl*": "Cl to 1 Si"}, "along_the_path": {"before": {"eV_against_the_top_on_the_structures_mesh": -0.02, "parting_Si5–Cl6_Å": 2.23, "bonded": "Si to 2 Si; Cl to 1 Si"}, "top": {"eV_against_the_top_on_the_structures_mesh": 0.0, "parting_Si5–Cl6_Å": 2.47, "bonded": "Si to 2 Si; Cl to 1 Si"}, "after": {"eV_against_the_top_on_the_structures_mesh": -0.84, "parting_Si5–Cl6_Å": 4.05, "bonded": "Si to 1 Ni and 3 Si; Cl to 1 Si"}}, "at_the_top": {"bonds_to_the_slab_Å": {"Si5–Si(s)": [2.29, 2.32], "Cl6–Si(s)": [2.3]}, "own_bonds_Å": {"C1–H2": 1.1, "C1–H3": 1.1, "C1–H4": 1.1, "C1–Si5": 1.88, "Si5–Cl6": 2.47}, "bader_charge_e": -0.45, "bader_charges_e": {"C1": -0.73, "H2": 0.04, "H3": 0.04, "H4": 0.04, "Si5": 0.83, "Cl6": -0.68}, "work_function_eV": {"clean": 4.92, "with_it": 4.41}, "largest_move_of_a_slab_atom_Å": 0.49, "wavenumbers_cm-1": "83i 81 88 94 105 156 226 275 310 698 748 753 1217 1390 1393 2948 3033 3035", "structure_Å": "C1 0.00 0.00 3.00; H2 0.77 -0.34 3.70; H3 -0.76 -0.79 2.89; H4 -0.48 0.91 3.39; Si5 0.76 0.35 1.32; Cl6 2.60 1.81 2.08; Si(s) 0.17 1.71 -0.42; Si(s) 1.97 -0.89 -0.23; Si(s) 3.45 2.05 -0.05"}}, "run_times": ["a search for a fragment's poses with the learned potential PET-MAD (96 atoms): 545 s on 16 vCPUs (AMD EPYC).", "a search for a step's saddles with the learned potential PET-MAD (96 atoms): 425 s on 16 vCPUs (AMD EPYC).", "rev-vdW-DF2 search for a saddle and its ends in our DFT code, with the learned potential PET-MAD choosing the steps (96 atoms): 700 s on 16 vCPUs (AMD EPYC).", "rev-vdW-DF2 relaxation of a slab in our DFT code (90 atoms): 40 s on 16 vCPUs (AMD EPYC).", "rev-vdW-DF2 single point on a slab in our DFT code, with a search for lower electronic states, 3 runs (90 to 96 atoms): 27 to 325 s each on 16 vCPUs (AMD EPYC).", "r²SCAN+rVV10 single point on a slab in our DFT code, with a search for lower electronic states, 2 runs (90 to 96 atoms): 126 to 247 s each on 16 vCPUs (AMD EPYC).", "optB88-vdW single point on a slab in our DFT code, with a search for lower electronic states, 2 runs (90 to 96 atoms): 44 to 66 s each on 16 vCPUs (AMD EPYC).", "RPBE single point on a slab in our DFT code, with a search for lower electronic states, 2 runs (90 to 96 atoms): 29 to 68 s each on 16 vCPUs (AMD EPYC).", "searches for saddles and their ends with a learned potential, and not DFT (96 atoms): 24 s on one shared H100.", "rev-vdW-DF2 force constants of an adsorbate by finite differences in our DFT code (96 atoms): 462 s on 16 vCPUs (AMD EPYC)."]}